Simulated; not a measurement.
{"formula": "V3MnRu4", "space_group": "Pmmm", "property": "plasma frequency and Fermi velocity", "method": {"name": "r²SCAN", "program": "The DFT code and BoltzTraP2 26.3.1", "known_error": "In our tests on 28 metals, its plasma frequencies missed the measured ones by 13% in the median and were mostly too high, most of all in the magnets Fe and FeSn, at 1.7 and 2.6 times the measured."}, "notes": ["BoltzTraP2 interpolated the bands from 1187 irreducible k-points. The sums over the Fermi surface are at 300 K, without spin–orbit coupling. The plasma frequency is Drude's, unscreened. All electrons are taken to have one mean free path λ, which isn't calculated. Correlations that make electrons heavier are left out.", "These are the figures of the magnetic order that is given, and can change much with that order.", "The remaining notes are on the crystal's structure and ground state.", "r²SCAN can give a metal moments that are too large, or that the real one lacks, and can choose the wrong order."], "values": {"plasma_frequency_eV": 3.0, "rms_fermi_velocity_1e5_m_per_s": 2.64, "resistivity_times_mean_free_path_1e-16_ohm_m2": 15.5, "lowest_plasma_frequency_eV": 1.87, "highest_plasma_frequency_eV": 3.49, "resistivity_times_mean_free_path_along_best_axis_1e-16_ohm_m2": 11.3, "resistivity_times_mean_free_path_along_worst_axis_1e-16_ohm_m2": 43.4}, "structure": {"cell": {"a": 2.987, "b": 4.26, "c": 8.445}, "sites": [["V", "1a", 0, 0, 0], ["V", "2r", 0, 0.5, 0.2591], ["Mn", "1c", 0, 0, 0.5], ["Ru", "1f", 0.5, 0.5, 0], ["Ru", "1h", 0.5, 0.5, 0.5], ["Ru", "2s", 0.5, 0, 0.2373]], "relaxed_in": "r²SCAN", "starting_structure": "a calculated one from the Alexandria database"}, "ground_state": {"method": "r²SCAN", "program": "dft", "energy_above_hull_meV_per_atom": 26, "magnetic_order": "antiferromagnetic"}, "notes_on_the_results": {"notes": ["The plasma frequency is 3.49 eV along a, 3.36 along b and 1.87 along c, with a root mean square of 3.00. On their own k-mesh, these sums have 0.66 states per eV and atom at the Fermi level.", "The resistivity times λ is 11.3 × 10⁻¹⁶ Ω m² along a, 12.3 along b and 43.4 along c, with a harmonic mean of 15.5.", "The remaining notes are on the crystal's structure and ground state.", "The crystal lies 26 meV per atom above another structure of this formula, one built by analogy with a form of V₃Ru₄Si, in space group R-3m."]}, "run_times": {"this_property": ["r²SCAN single point with band energies, 11 runs (16 atoms, 384 k-points, spin-polarised): from 26 s (bands at 65 k-points) to 2.4 min (bands at 320 k-points) on 16 vCPUs, summing to 13 min.", "BoltzTraP2, band interpolation and Boltzmann transport, 4 runs (16 atoms, 38 bands): from 7 s (65 irreducible k-points) to 18 s (1,187 irreducible k-points) on 4 vCPUs (AMD EPYC), summing to 41 s.", "Together these used 3.5 vCPU-hours."]}}